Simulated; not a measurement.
{"formula": "Y5Zn2Te", "space_group": "I4/mcm", "property": "plasma frequency and Fermi velocity", "method": {"name": "r²SCAN", "program": "The DFT code and BoltzTraP2 26.3.1", "known_error": "In our tests on 28 metals, its plasma frequencies missed the measured ones by 13% in the median and were mostly too high, most of all in the magnets Fe and FeSn, at 1.7 and 2.6 times the measured."}, "notes": ["BoltzTraP2 interpolated the bands from 330 irreducible k-points. The sums over the Fermi surface are at 300 K, without spin–orbit coupling. The plasma frequency is Drude's, unscreened. All electrons are taken to have one mean free path λ, which isn't calculated. Correlations that make electrons heavier are left out.", "These are the figures of the magnetic order that is given, and can change much with that order."], "caution": "The crystal's structure or ground state is in some doubt; see the notes after the results.", "structure": {"cell": {"a": 8.165, "c": 12.657}, "sites": [["Y", "4c", 0, 0, 0], ["Y", "16l", 0.154, 0.654, 0.1414], ["Zn", "8h", 0.359, 0.859, 0], ["Te", "4a", 0, 0, 0.25]], "relaxed_in": "r²SCAN", "starting_structure": "a calculated one from the Alexandria database"}, "values": {"plasma_frequency_eV": 1.87, "rms_fermi_velocity_1e5_m_per_s": 2.39, "resistivity_times_mean_free_path_1e-16_ohm_m2": 37.0, "lowest_plasma_frequency_eV": 1.55, "highest_plasma_frequency_eV": 2.39, "resistivity_times_mean_free_path_along_best_axis_1e-16_ohm_m2": 23.8, "resistivity_times_mean_free_path_along_worst_axis_1e-16_ohm_m2": 51.3, "spin_polarisation_of_current_percent": 14}, "ground_state": {"method": "r²SCAN", "program": "dft", "energy_above_hull_meV_per_atom": 21, "magnetic_order": "ferromagnetic", "kind_of_order_is_decided_in_this_method": false}, "notes_on_the_results": {"notes": ["The plasma frequency is 1.55 eV in the ab plane and 2.39 along c, with a root mean square of 1.87.", "The resistivity times λ is 51.3 × 10⁻¹⁶ Ω m² in the ab plane and 23.8 along c, with a harmonic mean of 37.0.", "The mean plasma frequency is 1.41 eV for the majority spin and 1.23 eV for the minority spin, which add in squares. In these sums the two spins have 0.43 and 0.19 states per eV and atom, with root-mean-square velocities of 2.17 and 2.82 × 10⁵ m/s. With one relaxation time, the current's spin polarisation is 14%, in favour of the majority spin.", "The remaining notes are on the crystal's structure and ground state.", "The magnetic order is undecided, since the lowest states are too close to rank with confidence. DFT often gives a metal weak moments that the real one lacks, so this one's may not be real."]}, "run_times": {"this_property": ["r²SCAN single point with band energies, 7 runs (16 atoms, 200 k-points, spin-polarised): from 28 s (bands at 27 k-points) to 2.2 min (bands at 320 k-points) on 16 vCPUs (AMD EPYC), summing to 9.7 min.", "BoltzTraP2, band interpolation and Boltzmann transport, 4 runs (16 atoms, 20 bands): from 4 s (27 irreducible k-points) to 6 s (330 irreducible k-points) on 4 vCPUs (AMD EPYC), summing to 21 s.", "Together these used 2.6 vCPU-hours."]}}